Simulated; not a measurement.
{"formula": "RbC2N7O6", "space_group": "P-1", "property": "dielectric response", "method": {"name": "r²SCAN perturbation theory, at 0 K", "program": "dft", "known_error": "In our tests against measurements, in r²SCAN, electronic permittivities of main-group and closed-shell compounds were typically 4% too high (65 crystals), and static ones under 20 were 4% off (85, mostly measured at room temperature)."}, "notes": ["The indices and the reflectance, at normal incidence, hold well below the gap and above the vibrations, and the polarisability is by Clausius and Mossotti's relation. A single permittivity is a mean over directions, and the single index and the reflectance follow from the mean electronic permittivity. The principal indices are listed lowest first, and the birefringence is their spread.", "Tensors have x along a and y in the plane of a and b, and a Born tensor is that of the atom at its site's listed position, with a row for each direction of the field. An element's sites are numbered in the structure's order.", "The listed frequencies are harmonic, at Γ and transverse, with each degenerate set given once. Stability away from Γ wasn't calculated.", "The remaining notes are on the crystal's structure and ground state.", "The gap in r²SCAN is typically 20 to 30% too narrow, by our tests."], "structure": {"cell": {"a": 5.901, "b": 7.608, "c": 9.955, "alpha": 84.98, "beta": 78.24, "gamma": 88.39}, "sites": [["Rb", "2i", 0.2426, 0.2029, 0.3354], ["C", "2i", 0.3396, 0.2809, 0.777], ["C", "2i", 0.4822, 0.7035, 0.3492], ["N", "2i", 0.1633, 0.1384, 0.7654], ["N", "2i", 0.2077, 0.4527, 0.8146], ["N", "2i", 0.2155, 0.6206, 0.5138], ["N", "2i", 0.2684, 0.7845, 0.5288], ["N", "2i", 0.3468, 0.5657, 0.4001], ["N", "2i", 0.4369, 0.2158, 0.9087], ["N", "2i", 0.437, 0.8411, 0.4254], ["O", "2i", 0.0009, 0.5471, 0.1684], ["O", "2i", 0.0633, 0.1671, 0.671], ["O", "2i", 0.1421, 0.0122, 0.8497], ["O", "2i", 0.3265, 0.2592, 0.0173], ["O", "2i", 0.3307, 0.5728, 0.8265], ["O", "2i", 0.3898, 0.8742, 0.1108]], "relaxed_in": "r²SCAN", "starting_structure": "a measured one from the Crystallography Open Database"}, "values": {"static_permittivity": 3.93, "electronic_permittivity": 2.45, "ionic_permittivity": 1.48, "refractive_index": 1.56, "principal_refractive_indices": [1.521, 1.549, 1.622], "birefringence": 0.101, "reflectance_below_the_gap": 0.048, "electronic_polarisability_Å3_per_formula_unit": 16.9, "static_permittivity_tensor": [[4.06, -0.06, 0.15], [-0.06, 3.72, 0], [0.15, 0, 4.0]], "electronic_permittivity_tensor": [[2.44, 0.01, -0.15], [0.01, 2.4, 0], [-0.15, 0, 2.51]], "born_charges_e": [{"site": "Rb", "mean": 1.32, "tensor": [[1.32, -0.02, 0.03], [0.06, 1.44, 0.06], [-0.03, 0.09, 1.22]]}, {"site": "C1", "mean": 0.59, "tensor": [[0.42, 0.02, -0.47], [-0.02, 0.22, -0.06], [-0.38, -0.07, 1.14]]}, {"site": "C2", "mean": -0.03, "tensor": [[-0.02, 0.17, 0.03], [0.04, 0.09, -0.04], [0.12, -0.12, -0.15]]}, {"site": "N1", "mean": 1.31, "tensor": [[1.28, 0.53, 0.58], [0.48, 1.28, -0.72], [0.66, -0.63, 1.37]]}, {"site": "N2", "mean": 1.29, "tensor": [[2.07, 0.09, -0.2], [-0.04, 1.7, 0.3], [-0.36, 0.24, 0.1]]}, {"site": "N3", "mean": -0.34, "tensor": [[-0.45, 0.01, 0.2], [-0.05, -0.13, 0.27], [0.17, 0.03, -0.44]]}, {"site": "N4", "mean": -0.26, "tensor": [[-0.26, 0.08, 0.02], [0.19, -0.13, -0.26], [0.14, -0.01, -0.4]]}, {"site": "N5", "mean": -0.3, "tensor": [[-0.17, 0.05, -0.12], [0.02, -0.58, -0.24], [-0.17, -0.27, -0.14]]}, {"site": "N6", "mean": 1.31, "tensor": [[1.44, -1.02, 0.07], [-0.86, 0.68, 0.25], [0.05, 0.4, 1.81]]}, {"site": "N7", "mean": -0.33, "tensor": [[-0.38, -0.19, -0.01], [-0.16, -0.53, 0.26], [0, 0.24, -0.08]]}, {"site": "O1", "mean": -0.72, "tensor": [[-1.39, 0.23, 0.23], [0.03, -0.57, -0.08], [0.23, -0.12, -0.19]]}, {"site": "O2", "mean": -0.77, "tensor": [[-0.91, -0.28, -0.47], [-0.01, -0.46, 0.3], [-0.58, 0.09, -0.93]]}, {"site": "O3", "mean": -0.73, "tensor": [[-0.51, -0.13, -0.18], [-0.25, -0.9, 0.43], [-0.05, 0.61, -0.78]]}, {"site": "O4", "mean": -0.84, "tensor": [[-0.51, 0.35, 0.37], [0.25, -0.43, -0.33], [0.03, -0.24, -1.57]]}, {"site": "O5", "mean": -0.75, "tensor": [[-0.89, -0.49, -0.03], [-0.23, -1.11, -0.17], [0.09, -0.11, -0.27]]}, {"site": "O6", "mean": -0.76, "tensor": [[-1.02, 0.6, -0.04], [0.56, -0.57, 0.02], [0.09, -0.15, -0.69]]}], "infrared_active_frequencies_cm-1": [38, 52, 56, 69, 73, 80, 89, 92, 105, 124, 140, 165, 195, 197, 221, 326, 338, 346, 364, 370, 423, 613, 648, 675, 744, 756, 809, 810, 855, 902, 928, 990, 1050, 1063, 1116, 1165, 1218, 1324, 1326, 1390, 1403, 1452, 1621, 1643, 1657], "permittivity_that_each_adds": [0.04, 0.06, 0.3, 0.24, 0.11, 0.01, 0.18, 0.3, 0.04, 0.01, 0.03, 0.01, 0.0, 0.0, 0.0, 0.01, 0.0, 0.0, 0.0, 0.0, 0.0, 0.0, 0.01, 0.0, 0.0, 0.0, 0.01, 0.01, 0.01, 0.0, 0.0, 0.01, 0.0, 0.0, 0.0, 0.0, 0.0, 0.01, 0.01, 0.0, 0.0, 0.0, 0.01, 0.02, 0.01], "other_optical_frequencies_cm-1": [43, 47, 54, 54, 63, 63, 66, 81, 94, 97, 101, 133, 147, 160, 167, 200, 207, 221, 331, 340, 349, 365, 371, 423, 613, 650, 676, 746, 756, 811, 812, 857, 902, 930, 994, 1050, 1065, 1117, 1167, 1219, 1325, 1328, 1392, 1406, 1453, 1625, 1642, 1658], "highest_polar_longitudinal_frequency_cm-1": 1667}, "ground_state": {"method": "r²SCAN", "program": "dft", "energy_above_hull_meV_per_atom": 732, "magnetic_order": "none"}, "notes_on_the_results": {"notes": ["Of the 1.48 that the ions add to the mean permittivity, 0.30 comes from the vibration at 56 cm⁻¹ (kinetic energy 46% O, 39% Rb and 14% N), 0.30 from that at 92 cm⁻¹ (52% Rb, 25% N and 20% O) and 0.24 from that at 69 cm⁻¹ (42% O, 42% Rb and 15% N). The polar vibrations' mean frequency, weighted by what each adds and taken over inverse squares, is 75 cm⁻¹. That leaves out those under 52 cm⁻¹, which together add only 0.04.", "The lowest optical vibration's kinetic energy is 52% O, 34% N and 13% Rb, and the highest one's 67% N and 32% O.", "The structure's symmetry forbids piezoelectricity."]}, "run_times": {"this_property": ["r²SCAN DFPT Γ-point phonons, permittivity and Born charges with their ground state (32 atoms, 40 k-points, further k-points of its own for the field's response): 73 s on 16 vCPUs (AMD EPYC)."]}}